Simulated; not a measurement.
{"formula": "BaTa2F12", "space_group": "P1", "property": "infrared spectrum", "method": {"name": "r²SCAN, from the harmonic vibrations at Γ and the Born charges", "program": "dft", "known_error": "In our tests of r²SCAN on 200 measured infrared and Raman lines of 41 crystals, half of the frequencies were within 1.6% and nine in ten within 7%, soft ones worst, but no intensity was compared with a measurement."}, "notes": ["By symmetry, the optical modes are 42A, seen in both Raman and infrared spectra.", "Only a few kinds of bond are examined in naming a mode's motion, so it may also stretch others.", "The lines are at their harmonic, transverse frequencies. Stability away from Γ wasn't calculated. Intensities are areas, averaged over directions and for a mole of the formula as it's written. A relative one has the largest as 100. Only the main shares of the kinetic energy are given.", "The values leave out spin–orbit coupling.", "The remaining notes are on the crystal's structure and ground state.", "The gap of a halide in r²SCAN is typically 25 to 35% too narrow, by our tests.", "With spin–orbit coupling a gap in r²SCAN is usually too narrow, so it needn't be nearer the real one than the gap without."], "caution": "The crystal's structure or ground state is in some doubt; see the notes after the results.", "structure": {"cell": {"a": 5.709, "b": 5.693, "c": 8.737, "alpha": 79, "beta": 85.67, "gamma": 62.99}, "sites": [["Ba", "1a", 0, 0, 0], ["Ta", "1a", 0.36, 0.2672, 0.2193], ["Ta", "1a", 0.3335, 0.4611, 0.6353], ["F", "1a", 0.0033, 0.7026, 0.552], ["F", "1a", 0.1276, 0.1259, 0.3004], ["F", "1a", 0.2295, 0.622, 0.2594], ["F", "1a", 0.1741, 0.2533, 0.7581], ["F", "1a", 0.4461, 1.0127, 0.0739], ["F", "1a", 0.2744, 0.6879, 0.7814], ["F", "1a", 0.3807, 0.239, 0.4725], ["F", "1a", 0.5485, 0.4077, 0.0588], ["F", "1a", 0.5295, 0.6024, 0.5055], ["F", "1a", 0.7087, 0.0223, 0.2817], ["F", "1a", 0.651, 0.1984, 0.7484], ["F", "1a", 1.0733, 0.4689, 0.0595]], "relaxed_in": "r²SCAN", "starting_structure": "a calculated one from the Open Quantum Materials Database"}, "values": {"infrared_active_lines": 42, "strongest_line_cm-1": 484, "its_intensity_km_per_mol": 475, "total_intensity_km_per_mol": 3857, "highest_polar_longitudinal_frequency_cm-1": 720, "lines": [{"frequency_cm-1": 40, "symmetry": "A", "relative_intensity": 0, "raman_active": true, "kinetic_energy": "F 85%", "motion": "turns Ta₂F₁₂ groups"}, {"frequency_cm-1": 47, "symmetry": "A", "relative_intensity": 0, "raman_active": true, "kinetic_energy": "F 53%, Ta 42%", "motion": "turns Ta₂F₁₂ groups"}, {"frequency_cm-1": 57, "symmetry": "A", "relative_intensity": 1, "raman_active": true, "kinetic_energy": "F 79%, Ta 17%"}, {"frequency_cm-1": 58, "symmetry": "A", "relative_intensity": 0, "raman_active": true, "kinetic_energy": "F 65%, Ta 26%"}, {"frequency_cm-1": 76, "symmetry": "A", "relative_intensity": 6, "raman_active": true, "kinetic_energy": "F 66%, Ba 26%"}, {"frequency_cm-1": 85, "symmetry": "A", "relative_intensity": 5, "raman_active": true, "kinetic_energy": "F 65%, Ta 19%, Ba 17%", "motion": "bends Ta₂F₁₂ groups"}, {"frequency_cm-1": 89, "symmetry": "A", "relative_intensity": 6, "raman_active": true, "kinetic_energy": "F 65%, Ba 25%", "motion": "bends Ta₂F₁₂ groups"}, {"frequency_cm-1": 96, "symmetry": "A", "relative_intensity": 6, "raman_active": true, "kinetic_energy": "F 64%, Ba 28%", "motion": "bends Ta₂F₁₂ groups"}, {"frequency_cm-1": 108, "symmetry": "A", "relative_intensity": 10, "raman_active": true, "kinetic_energy": "Ba 50%, F 32%, Ta 17%"}, {"frequency_cm-1": 111, "symmetry": "A", "relative_intensity": 2, "raman_active": true, "kinetic_energy": "F 86%", "motion": "bends Ta₂F₁₂ groups"}, {"frequency_cm-1": 114, "symmetry": "A", "relative_intensity": 14, "raman_active": true, "kinetic_energy": "Ba 44%, F 42%"}, {"frequency_cm-1": 119, "symmetry": "A", "relative_intensity": 9, "raman_active": true, "kinetic_energy": "F 67%, Ta 23%", "motion": "bends Ta₂F₁₂ groups"}, {"frequency_cm-1": 126, "symmetry": "A", "relative_intensity": 2, "raman_active": true, "kinetic_energy": "F 95%", "motion": "bends Ta₂F₁₂ groups"}, {"frequency_cm-1": 139, "symmetry": "A", "relative_intensity": 6, "raman_active": true, "kinetic_energy": "F 89%", "motion": "bends Ta₂F₁₂ groups"}, {"frequency_cm-1": 164, "symmetry": "A", "relative_intensity": 16, "raman_active": true, "kinetic_energy": "F 89%", "motion": "bends Ta₂F₁₂ groups"}, {"frequency_cm-1": 192, "symmetry": "A", "relative_intensity": 20, "raman_active": true, "kinetic_energy": "F 78%, Ta 20%", "motion": "bends Ta₂F₁₂ groups"}, {"frequency_cm-1": 195, "symmetry": "A", "relative_intensity": 7, "raman_active": true, "kinetic_energy": "F 81%, Ta 18%", "motion": "bends Ta₂F₁₂ groups"}, {"frequency_cm-1": 201, "symmetry": "A", "relative_intensity": 21, "raman_active": true, "kinetic_energy": "F 74%, Ta 25%", "motion": "bends Ta₂F₁₂ groups"}, {"frequency_cm-1": 232, "symmetry": "A", "relative_intensity": 15, "raman_active": true, "kinetic_energy": "F 82%, Ta 17%", "motion": "bends Ta₂F₁₂ groups"}, {"frequency_cm-1": 240, "symmetry": "A", "relative_intensity": 3, "raman_active": true, "kinetic_energy": "F 97%", "motion": "bends Ta₂F₁₂ groups"}, {"frequency_cm-1": 250, "symmetry": "A", "relative_intensity": 26, "raman_active": true, "kinetic_energy": "F 79%, Ta 21%", "motion": "bends Ta₂F₁₂ groups"}, {"frequency_cm-1": 263, "symmetry": "A", "relative_intensity": 18, "raman_active": true, "kinetic_energy": "F 88%", "motion": "bends Ta₂F₁₂ groups"}, {"frequency_cm-1": 270, "symmetry": "A", "relative_intensity": 15, "raman_active": true, "kinetic_energy": "F 89%", "motion": "bends Ta₂F₁₂ groups"}, {"frequency_cm-1": 276, "symmetry": "A", "relative_intensity": 9, "raman_active": true, "kinetic_energy": "F 93%", "motion": "bends Ta₂F₁₂ groups"}, {"frequency_cm-1": 284, "symmetry": "A", "relative_intensity": 3, "raman_active": true, "kinetic_energy": "F 99%", "motion": "bends Ta₂F₁₂ groups"}, {"frequency_cm-1": 294, "symmetry": "A", "relative_intensity": 4, "raman_active": true, "kinetic_energy": "F 97%", "motion": "bends Ta₂F₁₂ groups"}, {"frequency_cm-1": 317, "symmetry": "A", "relative_intensity": 4, "raman_active": true, "kinetic_energy": "F 95%", "motion": "bends Ta₂F₁₂ groups"}, {"frequency_cm-1": 331, "symmetry": "A", "relative_intensity": 9, "raman_active": true, "kinetic_energy": "F 97%", "motion": "bends Ta₂F₁₂ groups"}, {"frequency_cm-1": 359, "symmetry": "A", "relative_intensity": 16, "raman_active": true, "kinetic_energy": "F 98%", "motion": "bends Ta₂F₁₂ groups"}, {"frequency_cm-1": 379, "symmetry": "A", "relative_intensity": 8, "raman_active": true, "kinetic_energy": "F 99%", "motion": "bends Ta₂F₁₂ groups"}, {"frequency_cm-1": 461, "symmetry": "A", "relative_intensity": 14, "raman_active": true, "kinetic_energy": "F 98%", "motion": "stretches Ta–F antisymmetrically"}, {"frequency_cm-1": 477, "symmetry": "A", "relative_intensity": 21, "raman_active": true, "kinetic_energy": "F 97%", "motion": "stretches Ta–F antisymmetrically"}, {"frequency_cm-1": 484, "symmetry": "A", "relative_intensity": 100, "raman_active": true, "kinetic_energy": "F 95%", "motion": "stretches Ta–F antisymmetrically"}, {"frequency_cm-1": 525, "symmetry": "A", "relative_intensity": 67, "raman_active": true, "kinetic_energy": "F 93%", "motion": "stretches Ta–F antisymmetrically"}, {"frequency_cm-1": 535, "symmetry": "A", "relative_intensity": 51, "raman_active": true, "kinetic_energy": "F 89%", "motion": "stretches Ta–F antisymmetrically"}, {"frequency_cm-1": 566, "symmetry": "A", "relative_intensity": 72, "raman_active": true, "kinetic_energy": "F 91%", "motion": "stretches Ta–F antisymmetrically"}, {"frequency_cm-1": 601, "symmetry": "A", "relative_intensity": 72, "raman_active": true, "kinetic_energy": "F 88%", "motion": "stretches Ta–F antisymmetrically"}, {"frequency_cm-1": 622, "symmetry": "A", "relative_intensity": 69, "raman_active": true, "kinetic_energy": "F 88%", "motion": "stretches Ta–F antisymmetrically"}, {"frequency_cm-1": 634, "symmetry": "A", "relative_intensity": 38, "raman_active": true, "kinetic_energy": "F 88%", "motion": "stretches Ta–F antisymmetrically"}, {"frequency_cm-1": 658, "symmetry": "A", "relative_intensity": 34, "raman_active": true, "kinetic_energy": "F 91%", "motion": "stretches Ta–F antisymmetrically"}, {"frequency_cm-1": 680, "symmetry": "A", "relative_intensity": 3, "raman_active": true, "kinetic_energy": "F 99%", "motion": "stretches Ta–F"}, {"frequency_cm-1": 715, "symmetry": "A", "relative_intensity": 8, "raman_active": true, "kinetic_energy": "F 98%", "motion": "stretches Ta–F"}]}, "ground_state": {"method": "r²SCAN", "program": "dft", "energy_above_hull_meV_per_atom": 25, "magnetic_order": "none"}, "notes_on_the_results": {"notes": ["The Born charges, as means over directions and each element's atoms, are 2.73 for Ba, 4.98 for Ta and −1.06 for F. A line's dipole needn't follow from the mean Born charges, since their principal values run from −2.72 to −0.44 for F.", "The remaining notes are on the crystal's structure and ground state.", "The crystal's relaxation moved far from the starting structure."]}, "run_times": {"this_property": ["r²SCAN DFPT Γ-point phonons, permittivity and Born charges with their ground state (15 atoms, 40 k-points, further k-points of its own for the field's response): 26 s on 16 vCPUs (AMD EPYC)."]}}